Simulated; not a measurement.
{"formula": "RbCdBr3", "space_group": "Pnma", "property": "Seebeck coefficient against doping and temperature", "of": {"carriers": "electrons"}, "method": {"name": "Boltzmann equation at a constant relaxation time, on r²SCAN's bands with spin–orbit coupling and without rVV10", "program": "The DFT code and BoltzTraP2 26.3.1", "known_error": "In our only tests with gaps over 1 eV in r²SCAN, on three oxides and TiCoSb, whose gaps reach 2.2 eV, it fell short of all 14 measured coefficients, typically by a third. Our checks add no k-points between the lines that a note describes, so a value can occasionally be off by several times what they show, above all where many bands cross near an edge, as in a supercell."}, "notes": ["Each mass is that of one parabolic band with as many electrons and the same conductivity or Seebeck coefficient.", "The values without an axis are for grains of all orientations side by side.", "While one sign of carrier conducts, the coefficient depends on how the relaxation time changes with energy, and not on its length. The second set of values has scattering in proportion to the density of states, which in doped crystals missed measurements by more, nearly always falling short, and sometimes had the wrong sign.", "The highest power factor is sought among the dopings of 10¹⁷ to 10²¹ per cm³ that give the coefficient the carriers' own sign, and leave the Fermi level within 0.5 eV of the gap.", "Doping only moves the Fermi level in the static crystal's bands, which is crude at 10²¹ per cm³. Phonon drag and polarons are left out, and whether the crystal can be so doped or so heated isn't calculated.", "The remaining notes are on the crystal's structure and ground state.", "The gap of a halide in r²SCAN+rVV10 is typically 25 to 35% too narrow, by our tests."], "caution": "Some of these results are doubtful; see the notes after them.", "structure": {"cell": {"a": 9.397, "b": 4.197, "c": 15.585}, "sites": [["Rb", "4c", 0.0719, 0.25, 0.1733], ["Cd", "4c", 0.3358, 0.25, 0.9433], ["Br", "4c", 0.2133, 0.25, 0.7893], ["Br", "4c", 0.3324, 0.25, 0.5047], ["Br", "4c", 0.4722, 0.25, 0.1031]], "relaxed_in": "r²SCAN+rVV10", "starting_structure": "a calculated one from the Materials Project"}, "values": {"net_doping_per_cm3": [1e+18, 1e+19, 1e+20, 1e+21], "seebeck_coefficient_microvolt_per_K": {"300 K": [-361, -175, -51, null], "600 K": [-452, -259, -98, null], "900 K": [-507, -312, -136, null]}, "seebeck_coefficient_with_scattering_by_density_of_states_microvolt_per_K": {"300 K": [-314, -133, -25, null], "600 K": [-399, -207, -53, null], "900 K": [-449, -254, -80, null]}, "seebeck_coefficient_by_axis_microvolt_per_K": {"a": {"300 K": [-359, -173, -48, null], "600 K": [-448, -254, -91, null], "900 K": [-499, -303, -124, null]}, "b": {"300 K": [-362, -176, -54, null], "600 K": [-455, -262, -103, null], "900 K": [-515, -319, -147, null]}, "c": {"300 K": [-360, -174, -51, null], "600 K": [-452, -258, -97, null], "900 K": [-505, -309, -132, null]}}, "conductivity_over_relaxation_time_1e18_per_ohm_m_s": {"300 K": [0.077, 0.75, 6.6, null], "600 K": [0.072, 0.71, 6.3, null], "900 K": [0.066, 0.65, 5.9, null]}, "conductivity_over_relaxation_time_by_axis_1e18_per_ohm_m_s": {"a": {"300 K": [0.067, 0.65, 5.5, null], "600 K": [0.061, 0.6, 5.2, null], "900 K": [0.055, 0.54, 4.7, null]}, "b": {"300 K": [0.091, 0.9, 8.1, null], "600 K": [0.087, 0.86, 7.9, null], "900 K": [0.082, 0.81, 7.5, null]}, "c": {"300 K": [0.072, 0.71, 6.1, null], "600 K": [0.067, 0.67, 5.9, null], "900 K": [0.062, 0.61, 5.4, null]}}, "fermi_level_above_the_conduction_band_bottom_eV": {"300 K": [-0.04, 0.03, 0.2, null], "600 K": [-0.14, -0.01, 0.19, null], "900 K": [-0.27, -0.08, 0.16, null]}, "conductivity_mass_in_electron_masses": {"300 K": [0.37, 0.37, 0.43, null], "600 K": [0.39, 0.4, 0.45, null], "900 K": [0.43, 0.43, 0.48, null]}, "seebeck_mass_in_electron_masses": {"300 K": [0.35, 0.36, 0.37, null], "600 K": [0.36, 0.36, 0.38, null], "900 K": [0.37, 0.37, 0.38, null]}, "highest_power_factor_over_relaxation_time_1e10_W_per_m_K2_s": {"300 K": 2.4, "600 K": 6.5, "900 K": 11}, "doping_at_that_power_factor_per_cm3": {"300 K": 2e+19, "600 K": 5e+19, "900 K": 9e+19}, "seebeck_coefficient_at_that_power_factor_microvolt_per_K": {"300 K": -135, "600 K": -139, "900 K": -146}, "gap_of_these_bands_eV": 3.45}, "ground_state": {"method": "r²SCAN+rVV10", "program": "dft", "energy_above_hull_meV_per_atom": 0, "magnetic_order": "none"}, "notes_on_the_results": {"notes": ["The bands have a gap of 3.45 eV, against a gap of 3.52 eV without spin–orbit coupling.", "The sums count the calculated bands' states within 1.2 eV of the band edges, with BoltzTraP2's limit on the Fermi function's argument (fd._FD_XMAX) set to 60. For the second set, our script finds the mean squared velocity at each energy in bins of 0.005 meV, on up to eight randomly shifted k-meshes.", "BoltzTraP2 interpolated the bands from 414 k-points that symmetry leaves distinct, and misses further points near the edges by about 1 meV. The crystal's lattice planes lie up to 15.6 Å apart, so each k-point near a band edge was put on a line of 16 across the zone, at right angles to those planes. As a check, the sums were repeated with lines of half as many, and with a Fourier series that is smoother from one line to the next, each time with other random shifts. That changes the given tables of Seebeck coefficients and conductivities by 3% or less, with a coefficient's size taken as at least 86 μV/K and at most 500.", "A null Seebeck coefficient at one doping is where the Fermi level would lie over 0.5 eV beyond the gap, which wasn't calculated.", "The remaining notes are on the crystal's structure and ground state.", "Learned potentials relaxed some other structures of this formula and put them higher, and DFT didn't calculate them, so one may still be lower."]}, "run_times": {"this_property": ["r²SCAN single point, 2 runs (20 atoms): 15 s (16 k-points) and 31 s (72 k-points) on 4 vCPUs (AMD EPYC).", "r²SCAN single point with band energies (20 atoms, 16 k-points, bands at 46 k-points): 13 s on 16 vCPUs (AMD EPYC).", "r²SCAN single point with band energies (20 atoms, 16 k-points, bands at 11 k-points): 23 s on 4 vCPUs (AMD EPYC).", "r²SCAN+SOC single point with band energies, 3 runs (20 atoms, 16 k-points): from 22 s (bands at 22 k-points) to 56 s (bands at 80 k-points) on 16 vCPUs, summing to 2.1 min.", "r²SCAN+SOC single point with band energies, 2 runs (20 atoms, 16 k-points, bands at 159 k-points): 5.0 to 5.8 min each on 16 vCPUs (Intel Xeon).", "BoltzTraP2, band interpolation and Boltzmann transport, 3 runs (20 atoms, 26 bands): from 21 s to 30 s (both of those: 414 irreducible k-points) on 4 vCPUs (AMD EPYC), summing to 77 s.", "Together these used 3.7 vCPU-hours."]}}